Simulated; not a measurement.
{"formula": "BaSr2Au8Sn3", "space_group": "C2/m", "property": "Bader charges", "method": {"name": "r²SCAN, with Bader's analysis of the density", "program": "our DFT code", "known_error": "In our tests on over 100 crystals, our DFT code's and VASP's mean charges of an element differed by 0.01 e in the median, and by about 0.3 e at most, in perchlorates, where our DFT code's match a calculation with all the electrons."}, "notes": ["Sites are numbered by element in the order of the structure's list, and are given only where an element's atoms differ by 0.05 e or more.", "A Bader charge is not an oxidation state: in a salt it's usually smaller, and in an alloy it also counts how the atoms share the space.", "Our own script averages the atoms' charges, and gives any maximum of the density on a bond between two like atoms of a non-metal or metalloid to those atoms.", "Electrons between the atoms, as in an electride, count as an atom's unless the density has a maximum there.", "The values leave out spin–orbit coupling."], "values": {"mean_charges_e": {"Ba": 1.36, "Sr": 1.46, "Au": -0.71, "Sn": 0.46}, "charges_of_unlike_sites_e": {"Au1": -0.65, "Au2": -0.89, "Au3": -0.74, "Au4": -0.54, "Sn1": 0.55, "Sn2": 0.41}, "mean_basin_volumes_Å3": {"Ba": 25.5, "Sr": 18.5, "Au": 25.7, "Sn": 22.4}}, "structure": {"cell": {"a": 17.495, "b": 4.671, "c": 9.784, "beta": 122.92}, "sites": [["Ba", "2a", 0, 0, 0], ["Sr", "4i", 0.3002, 0, 0.3411], ["Au", "4i", 0.1215, 0, 0.3949], ["Au", "4i", 0.1373, 0, 0.8376], ["Au", "4i", 0.3497, 0, 0.7273], ["Au", "4i", 0.4912, 0, 0.3031], ["Sn", "2c", 0, 0, 0.5], ["Sn", "4i", 0.3259, 0, 0.9821]], "relaxed_in": "r²SCAN", "starting_structure": "a calculated one, made by putting other elements into a structure from the Materials Project or the Crystallography Open Database and relaxing it with the learned potential PET-OMat"}, "ground_state": {"method": "r²SCAN", "program": "our DFT code", "energy_above_hull_meV_per_atom": 19, "magnetic_order": "none"}, "run_times": {"this_property": ["Our DFT code, r²SCAN single point with Bader charges (14 atoms, 288 k-points): 14 s on 16 vCPUs (AMD EPYC)."]}}